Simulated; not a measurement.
{"formula": "(H3O)HSO4", "space_group": "P2_12_12_1", "property": "refractive index and optical absorption", "method": {"name": "r²SCAN+rVV10 by independent particles, moved to HSE06's gap, without excitons, local fields, phonons or spin–orbit coupling", "program": "dft", "known_error": "In our tests on three crystals of molecules or rare-gas atoms the refractive index was 6 to 9% too high, partly because their relaxed cells are denser than the measured ones."}, "notes": ["The onsets rest on HSE06's gap, which is too narrow in such crystals, and leave out excitons, which lower a real edge and so take back much of that error, or reverse it. In our two tests, that gap lay 0.3 and 0.4 eV above the measured edge of absorption.", "The remaining notes are on the crystal's structure and ground state.", "In a crystal of molecules, the gap in r²SCAN+rVV10 was typically 35 to 45% narrower than by G₀W₀ in our tests."], "values": {"refractive_index_at_long_wavelengths": 1.55, "electronic_permittivity": 2.41, "refractive_index_at_589_nm": 1.56, "refractive_index_at_589_nm_by_polarisation": {"along a": 1.56, "along b": 1.53, "along c": 1.58}, "birefringence_at_long_wavelengths": 0.053, "birefringence_at_589_nm": 0.054, "abbe_number": 92, "onset_of_direct_absorption_at_1_per_μm_eV": 8.97, "onset_above_band_gap_eV": 0.99, "onset_of_direct_absorption_at_10_per_μm_eV": 9.87, "direct_absorption_at_589_nm_per_μm": 0, "efficiency_of_an_ideal_solar_cell_0.5_μm_thick_by_direct_absorption_percent": 0.0}, "structure": {"cell": {"a": 6.904, "b": 6.402, "c": 7.901}, "sites": [["H", "4a", 0.1222, 0.0453, 0.4722], ["H", "4a", 0.138, 0.6497, 0.6819], ["H", "4a", 0.152, -0.0048, 0.0366], ["H", "4a", 0.1964, 0.1324, 0.6626], ["S", "4a", 0.1755, 0.5504, 0.3146], ["O", "4a", 0.0415, 0.5549, 0.174], ["O", "4a", 0.08, 0.52, 0.4784], ["O", "4a", 0.2083, 0.0199, 0.5708], ["O", "4a", 0.1933, 0.2697, 0.816], ["O", "4a", 0.1939, 0.6495, 0.7968]], "relaxed_in": "r²SCAN+rVV10", "starting_structure": "a calculated one from the Materials Project"}, "ground_state": {"method": "r²SCAN+rVV10", "program": "dft", "energy_above_hull_meV_per_atom": 0, "magnetic_order": "none"}, "notes_on_the_results": {"notes": ["Every transition is moved up by 1.34 eV, which makes the least direct gap 8.02 eV, as in HSE06. The band gap in HSE06 is 7.99 eV, and without phonons nothing is absorbed between the two.", "The transition across r²SCAN+rVV10's least direct gap, at Γ, is forbidden or nearly so: its Kane energy 2|p|²/m is under 0.01 eV. The first transition at that point whose mean Kane energy is 1 eV or more lies 1.60 eV higher.", "Direct absorption that is under 1 per μm, but can still matter in a thick piece, begins at the least direct gap of 8.02 eV.", "Some polarisation reaches 1 per μm at 8.73 eV, and at 9.09 eV all of them do, a spread of 0.36 eV. By axis, it is first reached at 8.96 eV along a, 9.09 eV along b and 8.73 eV along c.", "Up to 15 eV, the mean ε₂, smoothed by 0.1 eV, has peaks of 3.5 at 11.3 eV and 2.9 at 13.2 eV."]}, "run_times": {"this_property": ["HSE06 single point with band energies (40 atoms, 3×3×3 k-mesh, bands at 8 k-points): 24 s on 16 vCPUs (AMD EPYC).", "r²SCAN+rVV10 single point with independent-particle optics (40 atoms, 48 k-points, 24-point k-mesh for the optics, 181 bands, k·p interpolation between the k-points): 31 s on 16 vCPUs (Intel Xeon).", "r²SCAN+rVV10 single point with independent-particle optics (40 atoms, 48 k-points, 1 k-point for the optics, 71 empty bands): 31 s on 16 vCPUs (Intel Xeon).", "Together these used 23 vCPU-minutes."]}}